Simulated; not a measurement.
{"formula": "CaP4O11", "space_group": "Cmce", "property": "point defect", "of": {"defect": "F on O's site", "site": ["O", "8f", 0, 0.1339, 0.3969]}, "method": {"name": "DD-RSH-CAM supercell at one k-point, with the atoms held where r²SCAN left them after a search in PBEsol, and corrected for its size", "program": "VASP 6.6.1, with our DFT code for the band gap and the permittivities, and pydefect 0.10.1 for the correction", "known_error": "Seventeen donors' levels were 0.19 eV from measured ones on average, but the six deeper than 0.1 eV were 0.4 off and the worst 1.7."}, "notes": ["Only the nearest neighbours are listed, so longer bonds may be left out.", "In our tests on nine oxides of Zn, Cd or main-group metals, DD-RSH-CAM's gap was always wider than the measured one, by 0.7 eV on average. So this gap may be too wide, and levels may lie nearer one edge or both than is given.", "The remaining notes are on the crystal's structure and ground state.", "The gap in r²SCAN is typically 20 to 30% too narrow, by our tests."], "caution": "Some of these results are doubtful; see the notes after them.", "structure": {"cell": {"a": 12.715, "b": 12.182, "c": 12.708}, "sites": [["Ca", "8f", 0, 0.2335, 0.0281], ["P", "8d", 0.1792, 0, 0], ["P", "8f", 0, 0.094, 0.2876], ["P", "16g", 0.1736, 0.0619, 0.6622], ["O", "8e", 0.25, 0.3905, 0.25], ["O", "8f", 0, 0.1339, 0.3969], ["O", "8f", 0, 0.1667, 0.1958], ["O", "16g", 0.0979, 0.0096, 0.2697], ["O", "16g", 0.1251, 0.1047, 0.9788], ["O", "16g", 0.1266, 0.1502, 0.601], ["O", "16g", 0.2386, 0.0238, 0.403]], "relaxed_in": "r²SCAN", "starting_structure": "a calculated one from the Materials Project"}, "values": {"host_band_gap_eV": 10.83, "stable_charges": [1, -1], "transition_levels": [{"charges": "+1/-1", "above_valence_band_eV": 6.95, "below_conduction_band_eV": 3.87}]}, "ground_state": {"method": "r²SCAN", "program": "our DFT code", "energy_above_hull_meV_per_atom": 0, "magnetic_order": "none"}, "notes_on_the_results": {"notes": ["Charges from +1 to −1 were calculated, in a supercell of 128 atoms whose images lie 12.2 Å apart. There, at one mean-value k-point, away from Γ, VASP relaxed 13 defect structures with PBEsol, and then, with r²SCAN, the best at each charge that the defect held. A relaxation stops, often at its first step in the second functional, once it is predicted to gain under 4 meV more in the first or 8 meV in the second, and that gain is counted. One that runs out of steps may have up to 50 meV left. The size correction (after Kumagai and Oba) uses a static permittivity of 3.9 to 5.7 by axis. Of three sites it is on the one that is lowest at a charge of +1, by 0.25 and 1.51 eV in PBEsol. Its other charges were started only there, and on another site its levels may differ. Of the seven sites that O has, only three were calculated.", "VASP then ran DD-RSH-CAM on three of the defect's structures and on the perfect cell, with the atoms held. Those are the states that were stable in r²SCAN or might become so, and the hybrid hasn't tested any other charge. The valence-band top is the perfect cell's highest level, moved by r²SCAN's step from its k-point to the true top, and the gap of 10.8 eV is DD-RSH-CAM's by our DFT code. DD-RSH-CAM's share of exact exchange falls from 100% at short range to 45% at long range, which is the inverse of the crystal's electronic permittivity, and is half way between at 0.4 Å.", "As the Fermi level rises through the gap, the defect's charge goes from +1 to −1. (+1/−1) lies 6.95 eV above the valence-band top and 3.87 eV below the conduction-band bottom. It takes more than one electron at once (negative U), and there the charge 0 lies 0.58 eV higher.", "Counting from the valence-band top, the study from r²SCAN's energies, in HSE06's gap of 7.4 eV, has (+1/−1) at 4.24 eV. That puts (+1/−1) 3.17 eV below HSE06's conduction-band bottom.", "At a charge of +1, it has 1 P at 1.55 Å, where O had 1 P at 1.47 Å. At a charge of −1, it has 1 P at 1.76 Å and 1 Ca at 2.36 Å, where O had 1 P at 1.47 Å and 1 Ca at 2.32 Å, and lies 1.6 Å off the site.", "At a charge of −1, DD-RSH-CAM leaves a force of 2.2 eV/Å, net of any in the perfect cell, on an atom, so that state might gain up to some tenths of an eV by relaxing."]}, "run_times": {"this_property": ["Our DFT code, r²SCAN DFPT permittivity and Born charges with their ground state (64 atoms, 16 k-points, further k-points of its own for the field's response): 35 s on 16 vCPUs (AMD EPYC).", "Our DFT code, RPA@r²SCAN dielectric matrix at one q-point with its ground state (64 atoms, 1 k-point, 4,106 empty bands, 100 eV screening cutoff): 3.6 min on 16 vCPUs (AMD EPYC).", "Our DFT code, DD-RSH-CAM single point (64 atoms, 8 k-points): 4.3 min on 32 vCPUs (Intel Xeon).", "Our DFT code, DD-RSH-CAM's screened stand-in single point with band energies (64 atoms, 8 k-points, bands at 1 k-point): 5.5 min on 32 vCPUs (Intel Xeon).", "Our DFT code, r²SCAN single point (64 atoms, 16 k-points): 17 s on 16 vCPUs (Intel Xeon).", "Our DFT code, HSE06 single point with band energies (64 atoms, 8 k-points, bands at 1 k-point): 4.5 min on 32 vCPUs (Intel Xeon).", "Our DFT code, r²SCAN single point with band energies (64 atoms, 32 k-points, bands at 4 k-points): 11 s on 16 vCPUs (AMD EPYC).", "Our DFT code, r²SCAN DFPT Γ-point phonons, permittivity and Born charges with their ground state (64 atoms, 16 k-points, further k-points of its own for the field's response): 9.6 min on 16 vCPUs (Intel Xeon).", "pydefect, finite-size charge corrections, 14 runs: 2 to 3 s each on 4 vCPUs (AMD EPYC), summing to 34 s.", "Its runs, timed or not, include those on the perfect crystal, and the semilocal search for the defect's structures."]}}